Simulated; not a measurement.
{"formula": "Cs2C2O4", "space_group": "P2_1/c", "property": "point defect", "of": {"defect": "F on O's site", "site": ["O", "4e", 0.5002, 0.152, 0.7657]}, "method": {"name": "r²SCAN supercell at one k-point, searched from several starting structures in PBEsol, corrected for its size, and set against HSE06's band edges", "program": "VASP 6.6.1, with our DFT code for the band edges and the permittivity, and pydefect 0.10.1 for the correction"}, "notes": ["A charge more negative than −1 would be unusual for this defect, and isn't counted. Its last electrons may be trapped on the host's atoms beside it. Whether a charge more negative than −1 is stable isn't known, since that turns on an energy that this method can't give.", "The remaining notes are on the crystal's structure and ground state.", "The gap in r²SCAN is typically 20 to 30% too narrow, by our tests."], "caution": "Some of these results are doubtful; see the notes after them.", "structure": {"cell": {"a": 6.587, "b": 10.968, "c": 8.641, "beta": 97.28}, "sites": [["Cs", "4e", 0.2144, 0.2018, 0.0177], ["Cs", "4e", 0.2693, 0.5894, 0.1663], ["C", "4e", 0.1894, 0.5563, 0.7754], ["C", "4e", 0.3343, 0.6085, 0.6671], ["O", "4e", 0.046, 0.625, 0.8052], ["O", "4e", 0.2262, 0.0494, 0.3297], ["O", "4e", 0.2768, 0.6072, 0.5227], ["O", "4e", 0.5002, 0.152, 0.7657]], "relaxed_in": "r²SCAN", "starting_structure": "a measured one from the Crystallography Open Database"}, "values": {"host_band_gap_eV": 5.91, "stable_charges": [1, 0, -1], "further_charges_may_be_stable": true, "transition_levels": [{"charges": "+1/0", "above_valence_band_eV": 2.63, "below_conduction_band_eV": 3.28}, {"charges": "0/-1", "above_valence_band_eV": 3.7, "below_conduction_band_eV": 2.22}], "formation_energy_with_fermi_level_at_valence_band_top_eV": {"+1": -0.36, "0": 2.27, "-1": 5.97}, "formation_energy_with_fermi_level_in_mid_gap_eV": 2.27, "growth_for_these_energies": {"favours_the_defect": "most", "chemical_potentials_from_elements_at_0_K_eV": {"F": -3.45, "O": -2.25}, "in_equilibrium_with": ["the phases into which the crystal would decompose, in its place", "elemental C", "solid Cs₂C₂O₅ from our own calculations", "solid Cs₂CO₃ from the Materials Project", "solid CsF from the Materials Project"]}, "unpaired_electrons": {"+1": 0, "0": 1, "-1": 0}, "capture_of_a_carrier": {"charge_before": 1, "captures": "electron", "zero_phonon_line_eV": 3.28, "relaxation_energy_eV": 1.98, "mean_phonon_energy_meV": null, "huang_rhys_factor": null, "classical_barrier_to_nonradiative_capture_eV": null, "emission_peak_if_radiative_eV": 1.3, "emission_width_at_300_K_eV": 1.05}}, "ground_state": {"method": "r²SCAN", "program": "our DFT code", "energy_above_hull_meV_per_atom": 19, "magnetic_order": "none"}, "notes_on_the_results": {"notes": ["Charges from +1 to −3 were calculated, in a supercell of 64 atoms whose images lie 10.2 Å apart. There, at one mean-value k-point, away from Γ, VASP relaxed 20 defect structures with PBEsol, and then, with r²SCAN, the best at each charge that the defect held. A relaxation stops, often at its first step in the second functional, once it is predicted to gain under 4 meV more in the first or 8 meV in the second, and that gain is counted. One that runs out of steps may have up to 50 meV left. The size correction (after Kumagai and Oba) uses a static permittivity of 5.9 to 7.0 by axis. Of three sites it is on the one that is lowest at a charge of +1, by 0.07 and 0.08 eV in PBEsol. Its other charges were started only there, and on another site its levels may differ. Of the four sites that O has, only three were calculated.", "Aligned by the mean electrostatic potential, HSE06's valence-band top lies 0.81 eV below r²SCAN's, and its conduction-band bottom 0.43 eV above r²SCAN's, whose gap is 4.67 eV with the supercell's settings. Unless it is said below, a deep level stays put while those edges move, so its depth changes by that edge's shift.", "At a charge of +1, it has 1 C at 1.40 Å, where O had 1 C at 1.26 Å. At a charge of 0, with one unpaired electron and 63% of the atoms' spin on one C and one O, it has 1 C at 1.46 Å, where O had 1 C at 1.26 Å, and lies 1.9 Å off the site, and one O atom has moved 0.7 Å off its site. At a charge of −1, it has 4 Cs at 2.69 to 3.00 Å, 2 C at 2.78 to 3.26 Å and 3 O at 2.98 to 3.21 Å, where O had 2 C at 1.26 to 2.36 Å and 3 O at 2.25 to 3.14 Å, and lies 0.9 Å off the site, and one C atom has moved 1.3 Å away from the defect's site. At a charge of −2, with one unpaired electron and 74% of the atoms' spin on two C and one O, it has 5 Cs at 2.68 to 3.21 Å, 2 C at 2.95 to 3.06 Å and 1 O at 3.10 Å, where O had 2 C at 1.26 to 2.36 Å, 1 O at 2.25 Å and 1 Cs at 3.10 Å, and lies 0.8 Å off the site, and one O atom has moved 1.2 Å off its site.", "These energies put the crystal 19 meV per atom above its competing phases of other formulas, which is within the functional's error, so it is taken as level with them, which narrows the chemical potentials' range or fixes them.", "At a charge of +1 the defect can capture an electron from the conduction-band bottom, which frees 3.28 eV. The atoms then rearrange, by 10.5 amu^½ Å in mass-weighted distance, and give 1.98 eV to phonons, so the emission peaks at 1.30 eV. Of that relaxation, 0.43 eV is the correction for the cell's size, mostly for the ions' polarisation beyond it. The motion and its forces are only those within the cell. An atom moves by 1.5 Å or more, so that distance is too long if a like site lies nearer. By the forces that set off that motion, the phonons' mean energy is 96 meV, and so the Huang–Rhys factor is 21. That makes the band 1.03 eV wide at half its height in the cold, and 1.05 eV at 300 K. The two states' parabolas cross 0.21 eV up, which is the classical barrier to capture without light. Any error in HSE06's gap passes into these energies. One pair of parabolas doesn't describe so long a move, so the phonons' energy, the Huang–Rhys factor and the barrier can't be trusted. The electron is taken from its band's edge, though by this method it first traps itself in this crystal, by perhaps 1.65 eV, which would lower the zero-phonon line by as much. In our tests in GaN, this method's emission peaks were 0.15 to 0.9 eV too low.", "At a charge of −3 at least one starting structure didn't settle, or rearranged the whole cell, and is left out.", "These numbers aren't settled, and are only for information. With the Fermi level at the valence-band top, the formation energy came out at 11.00 eV at a charge of −2 and 17.27 eV at −3. Counted from the valence-band top, the runs put the level (−1/−2) at 5.04 eV.", "F₂ and O₂ are taken as no richer than at 1000 K and 1 bar, and all else is at 0 K. With the Fermi level less than 0.36 eV above the valence-band top its energy is below zero, so it would form until it had pushed the Fermi level back.", "Only the nearest neighbours are listed, so longer bonds may be left out. HSE06 often makes so wide a gap too narrow, by a few tenths of an eV or, in the widest, by over 2 eV, so levels may lie further from one edge or both than is given, and one just inside the true gap may be missed. The edges' error also passes into the formation energies of charged states, and of those with a shallow or localised carrier.", "The remaining notes are on the crystal's structure and ground state.", "Only estimates put some other structures of this formula higher, so one may still be lower. They rest partly on a stored DFT result in our DFT code's r²SCAN+rVV10, shifted by a fit to the scale of our DFT code's r²SCAN, and partly on a structure that a learned potential relaxed, and DFT didn't."], "on_the_method": {"known_error": "Twenty donors' levels were 0.15 eV from measured ones on average, but the seven deeper than 0.1 eV were 0.4 off and the worst 1.4; formation energies were 0.5 eV off for Schottky and Frenkel pairs, nearly all in halides, and a like calculation of neutral oxygen vacancies was 0.8 eV off."}}, "run_times": {"this_property": ["Our DFT code, r²SCAN single point (32 atoms, 20 k-points): 27 s on 4 vCPUs (AMD EPYC).", "Our DFT code, HSE06 single point with band energies (32 atoms, 12 k-points, bands at 2 k-points): 3.5 min on 16 vCPUs (AMD EPYC).", "Our DFT code, r²SCAN single point with band energies (32 atoms, 45 k-points, bands at 4 k-points): 11 s on 16 vCPUs (AMD EPYC).", "Our DFT code, r²SCAN DFPT Γ-point phonons, permittivity and Born charges with their ground state (32 atoms, 20 k-points, further k-points of its own for the field's response): 81 s on 16 vCPUs (AMD EPYC).", "pydefect, finite-size charge corrections, 22 runs: 2 to 4 s each on 4 vCPUs, summing to 56 s.", "Its runs, timed or not, include those on the perfect crystal, and any on an element, but not those behind its hull of competing phases."]}}